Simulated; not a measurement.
{"formula": "SiC", "crystal": "3C-SiC", "space_group": "F-43m", "property": "how much a point defect lowers the lattice thermal conductivity", "of": {"defect": "W on Si's site", "site": "4a (0, 0, 0)", "charge": 0, "unpaired_electrons": 2, "guest's_distance_from_that_site_in_r²SCAN_Å": 0.0, "masses_amu": {"W": 183.8, "Si": 28.1}, "1e20_per_cm3_as_percent_of_the_atoms": 0.1}, "series": ["Defects on Si's site in 3C-SiC, at a charge of 0, as scatterers of heat", "W on Si's site in 3C-SiC, at each charge, as a scatterer of heat", "W on Si's site in different crystals, at a charge of 0, as a scatterer of heat"], "method": {"programs": "VASP 6.6.1 for the forces, phono3py 4.13 for three-phonon scattering and the Boltzmann equation, FourPhonon 1.3 for four-phonon scattering, and our own scripts for the sum over the three lowest branches, isotope scattering (by Tamura's formula), relaxations, force constants and T-matrix", "steps": ["The defect's spin and starting structure were taken from a separate search of ours in VASP, among several structures. By that search's energies in r²SCAN, set against HSE06's band edges, this is its stable charge for Fermi levels from 1.88 to 2.23 eV above the valence-band top, in a gap of 2.23 eV.", "It was relaxed in r²SCAN in supercells of 64 and 216 sites, and from r²SCAN's structure in HSE06 and in PBEsol in 64, each at that method's own lattice constants, with its spin held. Since one k-point can distort a defect in the small supercell, r²SCAN relaxed it there with 4 symmetric ones, and the force that one alone then leaves was taken out of the other two methods' relaxations. Its distances and stretching constants are given for the large supercell in r²SCAN, and for the small one in the other two. ", "In each of those, force constants were calculated for the guest and its first neighbours, and for any far-moved or spin-bearing atoms and their neighbours, by moves of ±0.02 Å, with symmetry used for equivalent atoms. In r²SCAN's small supercell that was done for the nearest 17 atoms, out to about the second neighbours, and every method takes the outer ones' part from there. HSE06 and PBEsol take the change from the small supercell to the large one from r²SCAN. Further out, to about 8 Å, the change in the force constants comes from the defect's strain and the pure crystal's third-order constants.", "Each phonon's rate of scattering is the T-matrix's, which holds to all orders for one defect in an endless crystal (after Mingo and others, 2010). It's averaged over the defect's orientations, multiplied by the concentration, and added to the phonon's other rates. A rate that is given for a frequency is a weighted mean over the phonons within about 12% of it, each scaled to it as the fourth power (or within about 20% and as the square, for the pure crystal's). So near a sharp resonance it can be far from the rate at that very frequency. Mass and bonds interfere, so their separate parts don't add up to the whole. A resonance here is a frequency at which one scattering channel's phase shift rises through an odd multiple of π/2, where that channel scatters as strongly as it can. It may be sharp or very broad, and is counted only if the shift goes on by at least 0.1π before it falls back. The shifts are found with the crystal's spectrum smoothed over about 0.2% of its highest frequency, so a resonance that needs a sharper feature of that spectrum, such as a flat band's edge, isn't counted. In 200 tests on coarser grids of frequencies and wavevectors, 96% gave the same result within 3%. In the others the lowest resonance moved by up to 60%, or was found on only one grid.", "The pure crystal was relaxed in each method, at 0 K and with no thermal expansion. HSE06's was relaxed in r²SCAN with the hybrid's change in the forces and stress added, as found in a supercell of 64 atoms.", "Its harmonic force constants come from moving each atom by ±0.02 Å, in r²SCAN in a supercell of 216 atoms. HSE06's and PBEsol's are those, plus the method's own difference from r²SCAN in 64 atoms. Each supercell has one k-point, away from Γ, and a cutoff of 420 eV. The dipoles' long-range part has VASP's Born charges in PBEsol, and the electronic permittivity in r²SCAN from our DFT code. It's multiplied by 1.02 in HSE06 and 0.92 in PBEsol, as fitted to their distant force constants.", "Its third- and fourth-order constants were fitted to the forces in small, randomly shaken supercells, in r²SCAN and in PBEsol. HSE06 has no fit of its own. It takes r²SCAN's, with the third order multiplied by 1.02, the ratio of the two methods' cubic forces in one shaken supercell.", "The conductivity is the lattice's alone, with three-phonon, four-phonon and natural isotope scattering, and is a mean over directions unless one is named. Relaxation times were summed over a mesh of 29,791 wavevectors, except in the three lowest branches, which our own script summed over 6,000 distinct ones that crowd towards Γ. There the three- and four-phonon rates are interpolated, with the three-phonon ones near Γ calculated on meshes two and four times as fine. For longer waves than were calculated, both are taken to fall as the square of the frequency. What the full solution of the Boltzmann equation adds to the relaxation times' result was taken from a mesh of 9,261 wavevectors, and the tunnelling between branches was added."], "known_error": "This method missed our pass mark against measurements at 300 K. For 11 impurities that give few free carriers, r²SCAN's added thermal resistivity is typically off by a factor of 1.6, either way, where the mark was 1.5. The worst three are off by 2.5 to 3, and the conductivity itself typically by 22%. Of 21 pairs of their samples that differ clearly, 15 are in the right order. A twelfth impurity gave no result. The change in the force constants is cut off beyond the nearest atoms, in every method alike. Against r²SCAN's own forces for a frozen sound wave, on ten dopants, that put the bonds' part of the scattering off by about 10% in the middle of the acoustic band, and by a typical factor of 1.5 (2.7 at worst) at the lowest frequencies tested, either way. Against published calculations of 12 defects, r²SCAN's added resistivity is within 40% for nine. For three shallow dopants it's about two to four times smaller than theirs, which we haven't explained."}, "results": {"r²SCAN": {"mean_conductivity_at_300_K_W_per_m_K": {"pure": 477, "1e17 per cm³": 473, "1e18 per cm³": 448, "1e19 per cm³": 353, "1e20 per cm³": 160, "1e21 per cm³": 37.1}, "defects_per_cm3_that_lower_it_by": {"a tenth": 2.1e+18, "half": 4.1e+19}, "with_1e20_defects_per_cm3": {"fall_at_300_K_percent": 66, "added_thermal_resistivity_at_300_K_m_K_per_kW": 4.1, "conductivity_at_300_K_with_part_of_the_scattering_W_per_m_K": {"the change of mass alone": 157, "the change of the bonds alone": 292}, "other_conductivities_W_per_m_K": {"at 200 K": {"pure": 921, "with_defects": 192}, "at 400 K": {"pure": 317, "with_defects": 136}, "at 600 K": {"pure": 190, "with_defects": 103}, "with boundaries that limit free paths to 20 nm, at 300 K": {"pure": 37.9, "with_defects": 30.9}, "with boundaries that limit free paths to 100 nm, at 300 K": {"pure": 115, "with_defects": 69.3}, "with boundaries that limit free paths to 1000 nm, at 300 K": {"pure": 282, "with_defects": 109}}, "below_which_half_of_the_heat_is_carried_by_relaxation_times_at_300_K": {"frequency_THz": {"pure": 5.7}, "free_path_nm": {"pure": 470}}, "mean_scattering_rates_of_phonons_at_300_K_per_ns": {"2 THz": {"by_the_defects": 5.4, "by_their_mass_alone": 3.2, "by_their_bonds_alone": 0.088, "in_the_pure_crystal": 1.9}, "3 THz": {"by_the_defects": 490, "by_their_mass_alone": 39, "by_their_bonds_alone": 0.49, "in_the_pure_crystal": 9.2}, "4 THz": {"by_the_defects": 170, "by_their_mass_alone": 610, "by_their_bonds_alone": 1.9, "in_the_pure_crystal": 8.1}, "6 THz": {"by_the_defects": 53, "by_their_mass_alone": 140, "by_their_bonds_alone": 38, "in_the_pure_crystal": 25}, "8 THz": {"by_the_defects": 70, "by_their_mass_alone": 66, "by_their_bonds_alone": 140, "in_the_pure_crystal": 28}, "12 THz": {"by_the_defects": 77, "by_their_mass_alone": 62, "by_their_bonds_alone": 51, "in_the_pure_crystal": 100}}}, "lowest_resonance": {"frequency_THz": 3.3}, "the_guest's_neighbours": [{"to": "4 C", "distance_Å": 2.03, "stretching_constant_eV_per_Å2": 13.2}], "Si's_neighbours_in_the_pure_crystal": [{"to": "4 C", "distance_Å": 1.89, "stretching_constant_eV_per_Å2": 10.0}], "principal_stiffnesses_against_moving_that_atom_alone_eV_per_Å2": {"W": [23.7, 23.7, 23.7], "Si in the pure crystal": [26.3, 26.3, 26.3]}}, "HSE06": {"mean_conductivity_at_300_K_W_per_m_K": {"pure": 517, "1e17 per cm³": 513, "1e18 per cm³": 488, "1e19 per cm³": 382, "1e20 per cm³": 168, "1e21 per cm³": 38.3}, "defects_per_cm3_that_lower_it_by": {"a tenth": 2.2e+18, "half": 3.9e+19}, "with_1e20_defects_per_cm3": {"fall_at_300_K_percent": 68, "added_thermal_resistivity_at_300_K_m_K_per_kW": 4.0, "conductivity_at_300_K_with_part_of_the_scattering_W_per_m_K": {"the change of mass alone": 163, "the change of the bonds alone": 296}, "other_conductivities_W_per_m_K": {"at 200 K": {"pure": 986, "with_defects": 199}, "at 400 K": {"pure": 344, "with_defects": 143}, "at 600 K": {"pure": 207, "with_defects": 110}, "with boundaries that limit free paths to 20 nm, at 300 K": {"pure": 39.1, "with_defects": 31.8}, "with boundaries that limit free paths to 100 nm, at 300 K": {"pure": 121, "with_defects": 72.5}, "with boundaries that limit free paths to 1000 nm, at 300 K": {"pure": 305, "with_defects": 116}}, "below_which_half_of_the_heat_is_carried_by_relaxation_times_at_300_K": {"frequency_THz": {"pure": 5.8}, "free_path_nm": {"pure": 510}}, "mean_scattering_rates_of_phonons_at_300_K_per_ns": {"2 THz": {"by_the_defects": 6.5, "by_their_mass_alone": 3.2, "by_their_bonds_alone": 0.11, "in_the_pure_crystal": 1.9}, "3 THz": {"by_the_defects": 990, "by_their_mass_alone": 39, "by_their_bonds_alone": 0.62, "in_the_pure_crystal": 8.5}, "4 THz": {"by_the_defects": 100, "by_their_mass_alone": 600, "by_their_bonds_alone": 2.5, "in_the_pure_crystal": 7.4}, "6 THz": {"by_the_defects": 49, "by_their_mass_alone": 140, "by_their_bonds_alone": 99, "in_the_pure_crystal": 22}, "8 THz": {"by_the_defects": 75, "by_their_mass_alone": 66, "by_their_bonds_alone": 120, "in_the_pure_crystal": 28}, "12 THz": {"by_the_defects": 78, "by_their_mass_alone": 63, "by_their_bonds_alone": 54, "in_the_pure_crystal": 91}}}, "lowest_resonance": {"frequency_THz": 3.1}, "the_guest's_neighbours": [{"to": "4 C", "distance_Å": 2.02, "stretching_constant_eV_per_Å2": 13.6}], "Si's_neighbours_in_the_pure_crystal": [{"to": "4 C", "distance_Å": 1.88, "stretching_constant_eV_per_Å2": 10.5}], "principal_stiffnesses_against_moving_that_atom_alone_eV_per_Å2": {"W": [23.1, 23.1, 23.1], "Si in the pure crystal": [27.0, 27.0, 27.0]}}, "PBEsol": {"mean_conductivity_at_300_K_W_per_m_K": {"pure": 463, "1e17 per cm³": 459, "1e18 per cm³": 438, "1e19 per cm³": 343, "1e20 per cm³": 149, "1e21 per cm³": 34.0}, "defects_per_cm3_that_lower_it_by": {"a tenth": 2.4e+18, "half": 3.8e+19}, "with_1e20_defects_per_cm3": {"fall_at_300_K_percent": 68, "added_thermal_resistivity_at_300_K_m_K_per_kW": 4.6, "conductivity_at_300_K_with_part_of_the_scattering_W_per_m_K": {"the change of mass alone": 150, "the change of the bonds alone": 257}, "other_conductivities_W_per_m_K": {"at 200 K": {"pure": 892, "with_defects": 179}, "at 400 K": {"pure": 306, "with_defects": 126}, "at 600 K": {"pure": 182, "with_defects": 96.4}, "with boundaries that limit free paths to 20 nm, at 300 K": {"pure": 37.5, "with_defects": 29.7}, "with boundaries that limit free paths to 100 nm, at 300 K": {"pure": 113, "with_defects": 65.3}, "with boundaries that limit free paths to 1000 nm, at 300 K": {"pure": 279, "with_defects": 103}}, "below_which_half_of_the_heat_is_carried_by_relaxation_times_at_300_K": {"frequency_THz": {"pure": 5.5}, "free_path_nm": {"pure": 510}}, "mean_scattering_rates_of_phonons_at_300_K_per_ns": {"2 THz": {"by_the_defects": 9.0, "by_their_mass_alone": 3.9, "by_their_bonds_alone": 0.16, "in_the_pure_crystal": 2.6}, "3 THz": {"by_the_defects": 1100, "by_their_mass_alone": 55, "by_their_bonds_alone": 0.93, "in_the_pure_crystal": 8.7}, "4 THz": {"by_the_defects": 66, "by_their_mass_alone": 720, "by_their_bonds_alone": 3.9, "in_the_pure_crystal": 7.2}, "6 THz": {"by_the_defects": 52, "by_their_mass_alone": 120, "by_their_bonds_alone": 170, "in_the_pure_crystal": 25}, "8 THz": {"by_the_defects": 95, "by_their_mass_alone": 65, "by_their_bonds_alone": 120, "in_the_pure_crystal": 32}, "12 THz": {"by_the_defects": 96, "by_their_mass_alone": 68, "by_their_bonds_alone": 69, "in_the_pure_crystal": 100}}}, "lowest_resonance": {"frequency_THz": 2.9}, "the_guest's_neighbours": [{"to": "4 C", "distance_Å": 2.01, "stretching_constant_eV_per_Å2": 13.5}], "Si's_neighbours_in_the_pure_crystal": [{"to": "4 C", "distance_Å": 1.89, "stretching_constant_eV_per_Å2": 10.1}], "principal_stiffnesses_against_moving_that_atom_alone_eV_per_Å2": {"W": [22.0, 22.0, 22.0], "Si in the pure crystal": [25.2, 25.2, 25.2]}}}, "agreement": "At 300 K, 1e20 of these defects per cm³ lower the mean conductivity by 66% in r²SCAN, 68% in HSE06 and 68% in PBEsol. So the methods agree closely on the added resistivity, whose largest value is 1.13 times the smallest. Beside that of the Si that it replaces, the guest's mean stiffness is 10% lower in r²SCAN, 14% lower in HSE06 and 13% lower in PBEsol. In every method the change of mass alone scatters more than that of the bonds. The lowest resonance is at 3.3 THz in r²SCAN, 3.1 THz in HSE06 and 2.9 THz in PBEsol.", "structure": {"host": {"cell_in_Å": {"r²SCAN": {"a": 4.354}, "HSE06": {"a": 4.344}, "PBEsol": {"a": 4.358}}, "sites_in_r²SCAN": [["Si", "4a", 0.0, 0.0, 0.0], ["C", "4c", 0.25, 0.25, 0.25]], "starting_structure": "a measured one from the Crystallography Open Database"}, "the_guest's_place_in_r²SCAN_as_fractions_of_the_cell": [0.0, 0.0, 0.0], "nearby_atoms_in_r²SCAN_in_Å_from_the_guest_with_x_along_a_and_y_in_the_plane_of_a_and_b": [["W", 0.0, 0.0, 0.0], ["C", 1.17, 1.17, 1.17], ["C", -1.17, -1.17, 1.17], ["C", -1.17, 1.17, -1.17], ["C", 1.17, -1.17, -1.17], ["Si", 2.2, 2.2, 0.0], ["Si", -2.2, -2.2, 0.0], ["Si", -2.2, 0.0, -2.2], ["Si", 0.0, 2.2, -2.2], ["Si", 2.2, 0.0, 2.2], ["Si", 0.0, -2.2, 2.2], ["Si", 2.2, -2.2, 0.0], ["Si", 0.0, -2.2, -2.2], ["Si", 2.2, 0.0, -2.2], ["Si", -2.2, 2.2, 0.0], ["Si", -2.2, 0.0, 2.2], ["Si", 0.0, 2.2, 2.2]]}, "notes": {"on all the methods": ["These values are for this defect alone, spread at random, with no clusters or precipitates. The higher concentrations may be far more than the crystal can dissolve.", "Scattering by the defect's spin, or by its hopping between equivalent distortions, is left out.", "Spin–orbit coupling is left out.", "In r²SCAN, the added resistivity at 1e20 per cm³ changes by 7.3% without the finest mesh of wavevectors, by relaxation times, and by 1.1% if the second neighbours' own force constants come from the strain alone.", "In the small supercell, one k-point leaves a force of up to 0.14 eV/Å in r²SCAN on the structure that was relaxed with several. So the defect feels its periodic images strongly there, and the other methods' differences from r²SCAN are less sure.", "The pure crystal's own force constants and scattering rates were calculated once beforehand, in 93 core-hours, which the runs below leave out."], "on r²SCAN": ["Left free, it lost some of the symmetry of r²SCAN's structure in the small supercell, but gained only 1 meV by that. The single k-point lacks that symmetry too and is the likely cause, so it was relaxed again with the symmetry held, and that is the structure used."], "on PBEsol": ["Force constants that should be equal differ from their mean by up to 1.45 eV/Å², or 5.9% of a host atom's stiffness, so they are rough.", "Its highest filled level lies only 0.35 eV below the lowest empty one of that spin. The force constants are sensitive to that gap, and phonons may also scatter by exciting the electrons, which is left out.", "Left free, it lost some of the symmetry of r²SCAN's structure in the small supercell, but gained only 11 meV by that. The single k-point lacks that symmetry too and is the likely cause, so it was relaxed again with the symmetry held, and that is the structure used."]}, "run_times": ["r²SCAN relaxation in VASP, 3 runs (64 to 216 atoms): 364 to 1,149 s each on 32 vCPUs (AMD EPYC).", "r²SCAN relaxation in VASP (64 atoms): 89 s on 16 vCPUs (AMD EPYC).", "r²SCAN force constants in VASP (64 atoms): 488 s on 16 vCPUs (Intel Xeon).", "the change in the force constants, and the supercell's stability, 4 runs: 1 to 2 s each on 4 vCPUs (AMD EPYC, Intel Xeon).", "r²SCAN force constants in VASP, 2 runs (216 atoms): 1,517 to 2,061 s each on 32 vCPUs (AMD EPYC).", "the T-matrix, and the Boltzmann equation in phono3py, 3 runs: 332 to 462 s each on 16 vCPUs (AMD EPYC).", "the scattering's phase shifts, for any resonances, 3 runs: 61 to 75 s each on 16 vCPUs (AMD EPYC, Intel Xeon).", "HSE06 relaxation in VASP (64 atoms): 441 s on 16 vCPUs (AMD EPYC).", "HSE06 single point, with the orbitals' phases, in VASP (64 atoms): 188 s on 16 vCPUs (AMD EPYC).", "HSE06 force constants in VASP (64 atoms): 1,540 s on 16 vCPUs (AMD EPYC).", "PBEsol relaxation in VASP, 2 runs (64 atoms): 102 to 175 s each on 16 vCPUs (AMD EPYC).", "PBEsol force constants in VASP (64 atoms): 612 s on 16 vCPUs (AMD EPYC)."]}